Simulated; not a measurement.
{"material": "amorphous Ta₅₈Y₃₄Zr₈ oxide", "family": "amorphous high-κ oxides", "design": {"base": "Ta", "second": "Zr", "second_percent": 8, "third": "Y", "third_percent": 34, "fourth": null, "fourth_percent": 0, "nitrogen": 0}, "nominal_atomic_percent": {"O": 67.95, "Ta": 18.59, "Y": 10.9, "Zr": 2.56}, "method": "One cell of this glass, which learned potentials quenched from the melt and DFT then relaxed. One cell's values scatter about the glass's. Springs kept the hot anions from pairing. So fast a quench leaves more disorder than a real glass has, and the composition may really crystallise or unmix. VASP then calculated the cells in r²SCAN+rVV10 at one k-point, without spin. A cell counts as relaxed if no force is over 0.15 eV/Å. A learned potential proposes how the ions follow a strain or a field, and directions in which it slides are pinned. That can leave one cell's modulus a fifth too high. The moduli are Voigt's averages, an upper bound. Neighbours are counted within 1.32 times the cation's usual distance to its three nearest anions, and their means are over the cations. The mean bond length averages each kind of bond's median. The formation energy is from the elements' crystals and molecules, whose runs had their own cutoff and k-meshes, with no correction. The electrons' responses are plain r²SCAN's. The spectrum is of independent electrons on a finer mesh, with the empty bands raised by HSE06's shift. Tauc's line is fitted where α is 30,000 to 200,000 per cm, and no gap is given where it ends well below the cells' lowest transitions. The index is at 633 nm, from ε∞ in a finite field, with that spectrum's dispersion.", "check_against_measurements": {"summary": "Against measurements on dense films and bulk glasses of oxides and oxynitrides, this method's mean error, and its root-mean-square error in a change, were: density 1% low and 5% (45 cases); Young's modulus 18% low and 21% (29 cases); index 1% high and 3% (34 cases); dielectric constant κ 3% low and 37% (76 cases); Tauc gap 13% low and 23% (31 cases, and 1 with no value). Over amorphous materials of all sorts, they were 1% high and 2% for 50 bond lengths, and 1% high and 13% for 53 coordination numbers. No formation energy or thermal conductivity was compared.", "properties": {"density": {"bar": "met", "least_change_taken_as_resolved": "12%"}, "Young's modulus": {"bar": "missed, with an error in a change of 21% (23% among films), against a bar of 11% and 64% for predicting no change", "least_change_taken_as_resolved": "26%"}, "refractive index": {"bar": "missed, with an error in a change of 4.1% among films, against a bar of 3.5% and 19% for predicting no change", "least_change_taken_as_resolved": "7%"}, "dielectric constant κ": {"bar": "missed, with an error in a change of 37% (45% among films), against a bar of 15% and 90% for predicting no change", "least_change_taken_as_resolved": "57%"}, "Tauc gap": {"bar": "missed, with an error in a change of 23%, against a bar of 9% and 39% for predicting no change", "least_change_taken_as_resolved": "26%"}, "mean bond length": {"bar": "missed, with an error in a change of 2.7% among films, against a bar of 2% and 22% for predicting no change", "least_change_taken_as_resolved": "4%"}, "mean coordination number": {"bar": "missed, with an error in a change of 13% (15% among films), against a bar of 10% and 69% for predicting no change", "least_change_taken_as_resolved": "17%"}}}, "atoms_in_the_cell": {"O": 70, "Ta": 19, "Y": 11, "Zr": 3}, "density_g_per_cm3": 6.649, "youngs_modulus_gpa": 88.55, "mean_coordination": 5.879, "mean_bond_length_angstrom": 2.101, "formation_energy_ev_per_atom": -3.35, "static_dielectric_constant": 16.439, "refractive_index": 2.027, "tauc_gap_ev": 4.981, "bulk_modulus_gpa": 81.011, "shear_modulus_gpa": 33.597, "electronic_dielectric_constant": 3.966, "hse06_gap_between_levels_at_gamma_ev": 4.801, "failures": [], "structure_from_the_learned_potential": {"cubic_cell_side_angstrom": 11.35, "positions_angstrom": {"O": [[6.437, 10.142, 2.317], [7.717, 8.713, 7.501], [2.921, 3.748, 10.281], [9.687, 5.037, 2.403], [2.572, 6.481, 6.436], [0.241, 5.161, 4.47], [8.814, 0.007, 8.112], [5.142, 1.505, 6.048], [9.049, 10.087, 0.186], [10.204, 3.287, 8.885], [8.796, 11.21, 5.536], [4.104, 1.216, 8.887], [7.885, 3.186, 0.757], [3.181, 4.572, 4.62], [7.244, 2.75, 9.495], [1.529, 7.202, 3.468], [3.257, 8.317, 1.714], [0.263, 9.592, 3.377], [0.468, 2.853, 6.526], [4.108, 10.482, 3.604], [0.292, 10.442, 0.089], [2.112, 10.877, 2.128], [3.305, 3.303, 7.121], [8.665, 7.49, 1.182], [9.083, 3.394, 6.486], [6.1, 11.022, 7.982], [7.196, 5.579, 1.63], [8.802, 1.123, 2.111], [3.757, 6.045, 0.584], [0.567, 7.525, 7.767], [6.829, 0.307, 0.136], [1.542, 4.789, 2.164], [10.2, 5.854, 6.825], [1.911, 8.95, 5.476], [10.536, 3.124, 0.758], [1.46, 1.419, 10.624], [2.48, 0.299, 7.173], [7.766, 3.401, 3.305], [9.171, 5.06, 10.555], [4.152, 7.99, 4.217], [0.01, 11.197, 5.581], [2.068, 2.157, 2.142], [10.216, 8.697, 5.879], [2.027, 7.141, 10.218], [3.225, 2.001, 4.482], [10.581, 9.372, 8.812], [5.316, 7.304, 6.66], [9.085, 9.974, 2.976], [2.815, 9.859, 10.629], [6.269, 5.67, 10.371], [10.653, 2.518, 3.635], [1.068, 4.91, 8.338], [10.037, 7.335, 3.406], [4.316, 9.932, 6.323], [5.288, 3.539, 0.243], [6.641, 9.983, 5.232], [8.105, 7.528, 9.836], [4.044, 5.868, 8.918], [3.842, 0.759, 0.574], [0.155, 7.041, 1.103], [5.154, 4.703, 2.924], [9.403, 1.297, 10.54], [7.621, 5.8, 7.636], [6.005, 4.073, 5.884], [5.013, 8.136, 10.452], [6.829, 7.749, 3.423], [5.478, 1.945, 2.507], [8.127, 5.775, 4.716], [0.141, 0.531, 8.406], [2.997, 8.431, 8.053]], "Ta": [[3.362, 8.106, 11.183], [6.318, 3.584, 2.075], [7.939, 10.981, 1.413], [7.935, 6.247, 11.184], [4.397, 0.292, 7.195], [4.217, 3.304, 5.581], [3.735, 8.112, 6.267], [8.794, 3.025, 10.398], [10.169, 10.066, 4.599], [8.266, 6.591, 2.951], [2.117, 6.606, 8.361], [5.727, 9.312, 3.822], [9.44, 2.942, 2.334], [7.737, 4.712, 6.18], [2.088, 11.28, 0.269], [4.357, 4.931, 10.594], [0.067, 5.973, 2.614], [10.876, 4.213, 7.431], [7.588, 10.458, 6.991]], "Y": [[6.105, 7.214, 8.663], [9.556, 7.632, 8.071], [0.467, 7.05, 5.496], [1.344, 3.291, 0.5], [3.469, 6.056, 2.922], [0.986, 9.962, 7.347], [5.505, 1.582, 10.502], [10.102, 1.24, 6.747], [10.476, 8.921, 1.469], [2.008, 2.054, 8.478], [1.337, 3.243, 4.088]], "Zr": [[10.326, 10.997, 9.899], [3.69, 1.022, 2.704], [2.319, 9.211, 3.425]]}}, "structure_relaxed_by_dft": {"cubic_cell_side_angstrom": 11.321, "positions_angstrom": {"O": [[6.398, 10.11, 2.303], [7.695, 8.691, 7.495], [2.939, 3.714, 10.233], [9.661, 5.022, 2.416], [2.562, 6.452, 6.416], [0.238, 5.129, 4.48], [8.815, 0.005, 8.092], [5.146, 1.5, 5.992], [9.022, 10.051, 0.171], [10.204, 3.268, 8.871], [8.776, 11.198, 5.511], [4.083, 1.207, 8.845], [7.877, 3.21, 0.77], [3.156, 4.565, 4.606], [7.231, 2.782, 9.477], [1.522, 7.172, 3.458], [3.238, 8.301, 1.714], [0.259, 9.557, 3.361], [0.491, 2.836, 6.488], [4.088, 10.458, 3.613], [0.283, 10.426, 0.105], [2.105, 10.858, 2.137], [3.319, 3.295, 7.093], [8.649, 7.475, 1.197], [9.069, 3.378, 6.481], [6.082, 10.995, 7.962], [7.165, 5.569, 1.632], [8.765, 1.124, 2.094], [3.736, 6.024, 0.578], [0.557, 7.497, 7.742], [6.798, 0.302, 0.116], [1.533, 4.758, 2.171], [10.155, 5.836, 6.805], [1.91, 8.921, 5.464], [10.506, 3.127, 0.751], [1.434, 1.426, 10.581], [2.472, 0.287, 7.126], [7.753, 3.393, 3.329], [9.161, 5.08, 10.508], [4.126, 7.958, 4.198], [0.022, 11.165, 5.548], [2.058, 2.133, 2.095], [10.185, 8.689, 5.887], [2.003, 7.121, 10.195], [3.221, 2.0, 4.447], [10.563, 9.338, 8.806], [5.325, 7.275, 6.626], [9.05, 9.949, 2.955], [2.782, 9.844, 10.602], [6.248, 5.658, 10.342], [10.615, 2.482, 3.656], [1.064, 4.885, 8.318], [10.024, 7.317, 3.418], [4.318, 9.892, 6.29], [5.281, 3.535, 0.267], [6.643, 9.962, 5.217], [8.065, 7.551, 9.831], [4.026, 5.865, 8.888], [3.841, 0.759, 0.563], [0.158, 7.016, 1.086], [5.14, 4.672, 2.961], [9.36, 1.293, 10.534], [7.611, 5.8, 7.66], [6.007, 4.08, 5.894], [5.006, 8.13, 10.446], [6.801, 7.727, 3.425], [5.498, 1.91, 2.501], [8.11, 5.786, 4.724], [0.149, 0.529, 8.371], [2.993, 8.399, 8.031]], "Ta": [[3.342, 8.089, 11.157], [6.306, 3.566, 2.08], [7.906, 10.943, 1.396], [7.911, 6.248, 11.161], [4.386, 0.292, 7.147], [4.227, 3.306, 5.548], [3.726, 8.067, 6.242], [8.794, 3.038, 10.379], [10.133, 10.039, 4.581], [8.243, 6.568, 2.954], [2.107, 6.566, 8.345], [5.703, 9.283, 3.821], [9.412, 2.932, 2.343], [7.734, 4.722, 6.191], [2.068, 11.274, 0.278], [4.363, 4.919, 10.559], [0.075, 5.962, 2.614], [10.843, 4.188, 7.388], [7.573, 10.435, 6.97]], "Y": [[6.089, 7.228, 8.644], [9.528, 7.605, 8.08], [0.444, 7.033, 5.487], [1.341, 3.301, 0.473], [3.454, 6.028, 2.918], [0.979, 9.924, 7.326], [5.48, 1.577, 10.458], [10.087, 1.242, 6.703], [10.455, 8.904, 1.453], [2.002, 2.044, 8.438], [1.328, 3.215, 4.079]], "Zr": [[10.295, 10.979, 9.869], [3.694, 1.008, 2.69], [2.308, 9.194, 3.422]]}}, "run_times": ["melt and quench on the learned potential PET-MAD-S 1.6 (with VASP's single points, to correct its pressure), 6 runs (100 to 103 atoms): 3,858 to 5,654 s each on 4 vCPUs (AMD EPYC, Intel Xeon).", "r²SCAN+rVV10 relaxation in VASP, 6 runs (100 to 103 atoms): 362 to 1,692 s each on 16 vCPUs (AMD EPYC, Intel Xeon).", "r²SCAN response to a field in VASP, 4 runs (100 to 103 atoms): 1,050 to 1,926 s each on 16 vCPUs (AMD EPYC, Intel Xeon).", "r²SCAN+rVV10 force constants in VASP, 4 runs (100 to 103 atoms): 564 to 855 s each on 16 vCPUs (AMD EPYC, Intel Xeon).", "r²SCAN+rVV10 elastic constants in VASP, 5 runs (100 to 103 atoms): 796 to 1,437 s each on 16 vCPUs (AMD EPYC, Intel Xeon).", "HSE06 levels in VASP, 4 runs (100 to 103 atoms): 314 to 506 s each on 16 vCPUs (AMD EPYC, Intel Xeon).", "r²SCAN optical spectrum in VASP, 4 runs (100 to 103 atoms): 748 to 1,110 s each on 16 vCPUs (AMD EPYC, Intel Xeon).", "r²SCAN+rVV10 elastic constants in VASP, with no result: 1,263 s on 16 vCPUs (AMD EPYC)."]}